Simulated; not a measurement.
{"formula": "U2PuN3", "space_group": "Immm", "property": "plasma frequency and Fermi velocity", "method": {"name": "r²SCAN", "program": "The DFT code and BoltzTraP2 26.3.1", "known_error": "In our tests on 28 metals, its plasma frequencies missed the measured ones by 13% in the median and were mostly too high, most of all in the magnets Fe and FeSn, at 1.7 and 2.6 times the measured."}, "notes": ["BoltzTraP2 interpolated the bands from 326 irreducible k-points. The sums over the Fermi surface are at 300 K, without spin–orbit coupling, averaged over magnetic domains. The plasma frequency is Drude's, unscreened. All electrons are taken to have one mean free path λ, which isn't calculated. Correlations that make electrons heavier are left out.", "In reality an actinide's 5f bands are much changed by spin–orbit coupling and by correlation, which are left out, so these figures are only a rough guide wherever those bands reach the Fermi level.", "These are the figures of the magnetic order that is given, and can change much with that order.", "The remaining notes are on the crystal's structure and ground state.", "A partly filled 5f shell has several states in r²SCAN, and a calculation can end in one that is up to 0.1 eV per atom above the lowest, with another gap and another ranking of the magnetic orders. In our tests, r²SCAN's volumes for metals with moments on uranium, plutonium or americium ran from 6% too small to 15% too large. In our tests against measurement, r²SCAN bound U₂N₃ too strongly, by 0.12 to 0.15 eV per atom, though it had UN's formation energy right.", "The ground state's moments on uranium and plutonium are the spins alone, without the orbital moments that spin–orbit coupling brings. The real moments on uranium and plutonium, and their order, may be quite different, and in many such metals they vanish.", "r²SCAN can give a metal moments that are too large, or that the real one lacks, and can choose the wrong order."], "caution": "The crystal's structure or ground state is in some doubt; see the notes after the results.", "values": {"plasma_frequency_eV": 1.95, "rms_fermi_velocity_1e5_m_per_s": 1.91, "resistivity_times_mean_free_path_1e-16_ohm_m2": 26.9, "lowest_plasma_frequency_eV": 1.62, "highest_plasma_frequency_eV": 2.11, "resistivity_times_mean_free_path_along_best_axis_1e-16_ohm_m2": 20.9, "resistivity_times_mean_free_path_along_worst_axis_1e-16_ohm_m2": 39.5}, "structure": {"cell": {"a": 3.437, "b": 4.928, "c": 10.534}, "sites": [["U", "4i", 0, 0, 0.3338], ["Pu", "2a", 0, 0, 0], ["N", "2d", 0.5, 0, 0.5], ["N", "4j", 0.5, 0, 0.1744]], "relaxed_in": "r²SCAN", "starting_structure": "a calculated one from the Alexandria database"}, "ground_state": {"method": "r²SCAN", "program": "dft", "energy_above_hull_meV_per_atom": 10, "magnetic_order": "antiferromagnetic"}, "notes_on_the_results": {"notes": ["The plasma frequency is 2.11 eV along c, 2.08 along a and 1.62 along b, with a root mean square of 1.95. On their own k-mesh, these sums have 0.59 states per eV and atom at the Fermi level.", "The resistivity times λ is 20.9 × 10⁻¹⁶ Ω m² along a, 26.2 along c and 39.5 along b, with a harmonic mean of 26.9.", "The remaining notes are on the crystal's structure and ground state.", "In its magnetic order, a distortion strains the crystal by up to 1.5% and shifts atoms by up to 0.02 Å, which is averaged out in the structure that is given.", "DFT can miss strong correlation in the 5f bands of uranium and plutonium, so the real states at the Fermi level may be quite different.", "Spin–orbit coupling takes the ground state's density of states at the Fermi level from 0.63 to 0.88 per eV per atom. So large a change may come from a sharp peak, and is then unreliable."]}, "run_times": {"this_property": ["r²SCAN single point with band energies, 3 runs (12 atoms, 525 k-points, spin-polarised): from 55 s (bands at 125 k-points) to 81 s (bands at 326 k-points) on 16 vCPUs (AMD EPYC), summing to 3.2 min.", "BoltzTraP2, band interpolation and Boltzmann transport, 2 runs (12 atoms, 18 bands): 6 s (125 irreducible k-points) and 6 s (326 irreducible k-points) on 4 vCPUs (AMD EPYC).", "Together these used 53 vCPU-minutes."]}}